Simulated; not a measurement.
{"title": "H₂O breaking the Si–Ge dimer bond of (*Ge)(*GeH)(*Si)Si(OH), on Si₀.₅Ge₀.₅(100), with OH on each dimer's Si and H on its Ge, on alternate sides of the row, at site 2", "sort": "cleavage of a dimer bond", "process": "chemical etching, by neutral molecules or atoms in a vacuum, with no ions, light or solvent", "equation": "(*Ge)(*GeH)(*Si)Si(OH) + H₂O(g) → (*Ge)(*Si)Si(OH)₂ + *GeH₂", "notation": "A star marks an atom that is bound to the rest of the solid, a dot a dangling bond, and (g) one molecule or atom in the gas.", "surface": "Si₀.₅Ge₀.₅(100), with OH on each dimer's Si and H on its Ge, on alternate sides of the row.", "molecules": ["H₂O, water"], "series": [{"series": "A molecule breaks one of a surface atom's bonds (the proton's relay: none; the surface: Si₀.₅Ge₀.₅(100), with OH on each dimer's Si and H on its Ge, on alternate sides of the row; the site: 2; the bond: to *GeH (a dimer bond); the atom's end groups: (OH); the atom's bonds to the solid: 3)", "what_changes": "the etchant", "here": "H₂O"}, {"series": "A molecule breaks one of a surface atom's bonds (the etchant: H₂O; the surface: Si₀.₅Ge₀.₅(100), with OH on each dimer's Si and H on its Ge, on alternate sides of the row; the site: 2; the bond: to *GeH (a dimer bond); the atom's end groups: (OH); the atom's bonds to the solid: 3)", "what_changes": "the proton's relay", "here": "none"}, {"series": "A molecule breaks one of a surface atom's bonds (the etchant: H₂O; the proton's relay: none; the surface: Si₀.₅Ge₀.₅(100), with OH on each dimer's Si and H on its Ge, on alternate sides of the row; the site: 2; the atom's end groups: (OH); the atom's bonds to the solid: 3; the kind of bond: one to the solid)", "what_changes": "the bond", "here": "to *GeH (a dimer bond)"}, {"series": "A molecule breaks one of a surface atom's bonds (the etchant: H₂O; the proton's relay: none; the atom's end groups: (OH); the atom's bonds to the solid: 3; the kind of bond: one to the solid)", "what_changes": "the surface and its site, and where an atom has unlike bonds the one that breaks", "here": "Si₀.₅Ge₀.₅(100), with OH on each dimer's Si and H on its Ge, on alternate sides of the row; site 2; (*Ge)(*GeH)(*Si)Si(OH); bond to *GeH (a dimer bond)"}], "method": {"slab": "The slab was cut from the bulk crystal, with 7 atomic layers and an H-capped back. The lowest 2 layers and their H are held. The best arrangements from annealing with the learned potential PET-MAD-S were at most 0.01 eV lower in DFT. For this record DFT relaxed all but the 32 held atoms of the slab's 84 (Ge₂₈Si₂₈H₂₄O₄), in a periodic cell of 11.07 by 11.07 Å at 90° (1.22 nm²) that is 25 Å high. The cell's sides and the held atoms' places were set beforehand, with our DFT code, another plane-wave PAW code.", "dft": "Plane-wave PAW DFT in VASP 6.6.1, with a cutoff of 500 eV, a 2×2 mesh of k-points shifted from Γ by 0.5 and 0.5 of a step, Gaussian smearing of 0.01 eV and a dipole correction. Each gas is one molecule in a box, at the same cutoff. The PAW datasets are VASP's Ge_GW, Ge_d, H_GW, O_GW_new and Si, whose projectors are applied in real space on slabs. Of an element's two, the one with the d shell as valence is for its atoms in the bonds that the search named, those that leave, those bound to N, O or F before the step, and a gas's. Structures were converged on r²SCAN+rVV10's own forces, to 0.03 eV/Å unless a doubt says otherwise, by our optimiser, in which a learned potential only chooses the next point. Each energy is then a single point from a fresh start, with its total moment held at a whole number. Where a closed shell on a slab had orbitals that polarise easily, or a narrow gap, a start with opposed moments was tried too, and a triplet if that won, if the gap was narrow or, in r²SCAN+rVV10, if one atom had filled and empty levels close together. A molecule with a small gap was tried at other total moments. Other methods began from r²SCAN+rVV10's moments, and on a slab kept an open shell's total. The lowest state is given, and that search can miss a lower one. The values in HSE06-D3(BJ), rev-vdW-DF2 and RPBE are such single points on r²SCAN+rVV10's structures, and not those methods' own minima or saddles. RPBE has no dispersion term, so can put a state that dispersion binds, as it does a large adsorbed molecule, far too high. Short launches in RPBE start each run, seed its spins, and print the charges of r²SCAN+rVV10's orbitals, which they then hold still. Their energies and forces, of which VASP can warn, aren't used. HSE06's exact exchange is on VASP's coarser grid (PRECFOCK = Fast), which by an estimate puts about 1% of such cases off by 0.02 to 0.05 eV, or over 10% of a small value.", "search": "Paths were searched with the potential PET-MAD (PET-MAD-S 1.6, learned from r²SCAN without spin), with D3(BJ) added. From 1 choice of reacting atoms it relaxed 176 poses with the bonds half made, tried to climb from 26 of them to saddles, and drove the bonds from 16 other starts, and found 37 paths, repeats included. 2 of the lowest paths were then tried in DFT. The record gives one that runs downhill from the gas if there is one, and otherwise the lowest, preferring those without side reactions. Each saddle has a negative curvature in DFT, and was followed down on both sides. A lower path, or another reaction altogether, may exist. Any barrier between the gas and the path's start wasn't searched for in DFT. Beside those counts, a second search from 37 new starts, with another learned potential, offered DFT no further path. The lowest product was also sought by a second search, from new starts.", "clusters": "A value “on a cluster” is the slab's in HSE06-D3(BJ), plus the named method's less HSE06-D3(BJ)'s on H16Ge5O2Si4, which is cut from each structure around the reacting atoms, with H on its 12 cut bonds. A gas is its own cluster. Those runs are PySCF's, all-electron and scalar-relativistic (X2C), with density fitting and no counterpoise correction. The functionals are in x2c-TZVPPall with added diffuse functions, and the VV10 and rVV10 terms are evaluated on densities that were converged without them. Whatever the cluster leaves out, such as most of a molecule's binding by dispersion, stays the hybrid's. As a test of the cut, the change from r²SCAN+rVV10 to HSE06-D3(BJ) in the barrier differs by 0.03 eV between cluster and slab, or 2% of that value. In six steps of deposition, ωB97M-V's values on a cluster lay a mean 0.07 eV (6%) from its values on the whole slab in our DFT code, mostly binding more, and 0.19 eV (25%) for one adsorption.", "zero_point_terms": "They are harmonic, from the vibrations of 12 atoms at and around the reacting bonds, with all the others held. DFT's are from central differences of 0.03 Å, which soften the turning of an X–H, so that a free H₂'s or HF's reads up to about 200i cm⁻¹. "}, "known_errors": ["Where 17 saddles from the same search were set against experiments, mostly for small molecules on silicon and metals, r²SCAN+rVV10's energy from the gas was off by 0.38 eV on average (70% of their mean size), and too low in 16. Against seven measured activation energies of eliminations from silanes, halodisilanes and germanes in the gas, r²SCAN+rVV10 with zero-point terms was off by 0.18 eV on average (8%), and missed our mark on the changes between like reactions (0.28 eV off, or about 100% of their mean size). On those molecules ωB97M-V (7%) and CCSD(T) (5%) met our marks. The highest step of one atom's removal didn't predict the measured activation energies of eight whole etches of Si and SiO₂, and missed our mark. Three of those, all by halogens or their atoms, had a stage for which no path to a stable product was found, and the other five were off by 0.8 eV on average (about 80%). These checks, and any counts of repeated searches, are from calculations in our DFT code, another code. The quickest 26 of 28 steps that were searched afresh in both codes had the same sort of outcome, though in one a search found only a part of the path. Their r²SCAN+rVV10 barriers and other energies differed by a mean 0.018 eV (under 2%), and by at most 0.05 eV but for two reaction energies (0.13 and 0.28 eV), whose searches probably found different products. The other 2 weren't compared.", "In a random 44 steps with a whole barrier, a harder search from another seed moved that by a mean 0.04 eV (3%), and lowered no highest saddle by over 0.05 eV, but in two it found only a barrier 0.3 or 0.5 eV (5 or 48%) higher. Of eight with a partial or stray path, it lowered one by 1.05 eV (75% of those barriers' mean). Of 11 with no barrier, it gave a saddle in one. ", "Energies are electronic ones, extrapolated to no smearing, with no zero-point, thermal or entropy terms and no spin–orbit coupling. They hold for this slab and coverage, and the slab's size wasn't varied for this case."], "doubts": ["The alloy is one random arrangement, with each layer half Ge and every dimer Si–Ge, whereas Ge gathers at a real face."], "reacting_bonds": {"mechanism_searched": "The reacting Si atom gains OH, and the Ge atom from which it parts gains H.", "site_and_mechanism": "directly", "bonds_to_form": ["Si49–O85", "Ge52–H86"], "bonds_to_break": ["O85–H86", "Si49–Ge52"]}, "outcome": "One saddle was found on the path.", "values": [{"quantity": "barrier", "definition": "The energy of the saddle less that of the adsorbed complex. The path itself starts 0.37 eV above the latter, and no barrier between those two was calculated.", "eV": {"r²SCAN+rVV10": 1.36, "HSE06-D3(BJ)": 1.4, "rev-vdW-DF2": 1.32, "RPBE": 1.51, "ωB97M-V on a cluster": 1.4}, "agreement": "The slab's 3 methods with dispersion span 0.08 eV, or 6% of r²SCAN+rVV10's value.", "zero_point_term_to_add_eV": {"r²SCAN+rVV10": -0.03}}, {"quantity": "saddle's energy from the gas", "definition": "The energy of the saddle less that of the reactants apart. It's negative where the saddle lies below the gas's level.", "eV": {"r²SCAN+rVV10": 0.68, "HSE06-D3(BJ)": 0.78, "rev-vdW-DF2": 0.68, "RPBE": 1.26, "ωB97M-V on a cluster": 0.78}, "agreement": "The slab's 3 methods with dispersion agree on the sign, and span 0.10 eV, or 15% of r²SCAN+rVV10's value. RPBE, without dispersion, has the same sign as r²SCAN+rVV10.", "zero_point_term_to_add_eV": {"r²SCAN+rVV10": 0.06}}, {"quantity": "reverse barrier", "definition": "The energy of the saddle less that of the path's end.", "eV": {"r²SCAN+rVV10": 1.73, "HSE06-D3(BJ)": 1.68, "rev-vdW-DF2": 1.57, "RPBE": 1.59, "ωB97M-V on a cluster": 1.86}, "agreement": "The slab's 3 methods with dispersion span 0.16 eV, or 9% of r²SCAN+rVV10's value.", "zero_point_term_to_add_eV": {"r²SCAN+rVV10": 0.05}}, {"quantity": "adsorption energy", "definition": "The energy of the adsorbed complex less that of the reactants apart. It's negative where the gas binds, before it reacts. Only places near the reacting sites were searched.", "eV": {"r²SCAN+rVV10": -0.67, "HSE06-D3(BJ)": -0.62, "rev-vdW-DF2": -0.63, "RPBE": -0.25, "ωB97M-V on a cluster": -0.62}, "agreement": "The slab's 3 methods with dispersion agree on the sign, and span 0.05 eV, or 7% of r²SCAN+rVV10's value. RPBE, without dispersion, has the same sign as r²SCAN+rVV10.", "zero_point_term_to_add_eV": {"r²SCAN+rVV10": 0.08}}, {"quantity": "reaction energy", "definition": "The energy of the path's end less that of the reactants apart. It's negative where the step releases energy. The product is the minimum in which this path ends, and may not be the lowest.", "eV": {"r²SCAN+rVV10": -1.05, "HSE06-D3(BJ)": -0.9, "rev-vdW-DF2": -0.89, "RPBE": -0.33, "ωB97M-V on a cluster": -1.08}, "agreement": "The slab's 3 methods with dispersion agree on the sign, and span 0.16 eV, or 15% of r²SCAN+rVV10's value. RPBE, without dispersion, has the same sign as r²SCAN+rVV10.", "zero_point_term_to_add_eV": {"r²SCAN+rVV10": 0.01}}, {"quantity": "reaction energy to the lowest product found", "definition": "The same equation's energy, to the lowest product of a separate search over sites and conformers, which a learned potential proposed and DFT relaxed. No path to that product was calculated. This case's series take this value. Its route or site: directly. In it Si49 is bonded to O85, O73, Si42 and Ge41; Ge52 is bonded to H78, H86, Ge44 and Ge45; O85 is bonded to H87 and Si49; H86 is bonded to Ge52.", "eV": {"r²SCAN+rVV10": -1.1, "HSE06-D3(BJ)": -0.96, "rev-vdW-DF2": -0.95, "RPBE": -0.39}, "agreement": "The slab's 3 methods with dispersion agree on the sign, and span 0.15 eV, or 14% of r²SCAN+rVV10's value. RPBE, without dispersion, has the same sign as r²SCAN+rVV10."}], "rate_constants": {"about": "log₁₀ of rates in s⁻¹ over one saddle at one site, by harmonic transition-state theory. Each takes its method's energies, and r²SCAN+rVV10's quantum vibrations of the atoms that the zero-point terms cover, with those under 50 cm⁻¹ raised to that. The spread is that of the methods with dispersion. It isn't the whole error, since tunnelling, other paths, anharmonic motion and the other atoms' entropy are left out. None is given where a barrier is too low for the theory, or from a molecule that the method binds by under 3kT. They haven't been checked against measurements, and aren't rates of growth or etching.", "tables": [{"of": "From the gas over the saddle. It's for a free site and an ideal gas at 1 Torr, and holds while adsorbed molecules mostly desorb again. None is given where they would mostly fill the site.", "rates": [{"celsius": 25, "log10_per_second": {"r²SCAN+rVV10": null, "HSE06-D3(BJ)": -11.5, "rev-vdW-DF2": -9.8, "RPBE": -19.6, "ωB97M-V on a cluster": -11.4}}, {"celsius": 250, "log10_per_second": {"r²SCAN+rVV10": -4.6, "HSE06-D3(BJ)": -5.5, "rev-vdW-DF2": -4.6, "RPBE": -10.1, "ωB97M-V on a cluster": -5.5}, "spread_in_decades": 0.9}, {"celsius": 600, "log10_per_second": {"r²SCAN+rVV10": -1.7, "HSE06-D3(BJ)": -2.2, "rev-vdW-DF2": -1.7, "RPBE": -5.0, "ωB97M-V on a cluster": -2.2}, "spread_in_decades": 0.5}]}, {"of": "From the adsorbed complex over the saddle. The molecule can desorb instead, so this doesn't rank gases by how readily they react.", "rates": [{"celsius": 25, "log10_per_second": {"r²SCAN+rVV10": -10.3, "HSE06-D3(BJ)": -11.1, "rev-vdW-DF2": -9.6, "RPBE": -12.9, "ωB97M-V on a cluster": -11.0}, "spread_in_decades": 1.5}, {"celsius": 250, "log10_per_second": {"r²SCAN+rVV10": -0.7, "HSE06-D3(BJ)": -1.2, "rev-vdW-DF2": -0.3, "RPBE": -2.2, "ωB97M-V on a cluster": -1.1}, "spread_in_decades": 0.9}, {"celsius": 600, "log10_per_second": {"r²SCAN+rVV10": 4.4, "HSE06-D3(BJ)": 4.1, "rev-vdW-DF2": 4.6, "RPBE": null, "ωB97M-V on a cluster": 4.1}, "spread_in_decades": 0.5}]}, {"of": "Backwards from the path's end over the saddle.", "rates": [{"celsius": 25, "log10_per_second": {"r²SCAN+rVV10": -17.5, "HSE06-D3(BJ)": -16.6, "rev-vdW-DF2": -14.7, "RPBE": -15.0, "ωB97M-V on a cluster": -19.6}, "spread_in_decades": 4.9}, {"celsius": 250, "log10_per_second": {"r²SCAN+rVV10": -4.5, "HSE06-D3(BJ)": -3.9, "rev-vdW-DF2": -2.9, "RPBE": -3.0, "ωB97M-V on a cluster": -5.7}, "spread_in_decades": 2.8}, {"celsius": 600, "log10_per_second": {"r²SCAN+rVV10": 2.5, "HSE06-D3(BJ)": 2.8, "rev-vdW-DF2": 3.4, "RPBE": 3.3, "ωB97M-V on a cluster": 1.7}, "spread_in_decades": 1.7}]}]}, "states": {"about": "All of these are r²SCAN+rVV10's, unless a key names another method. An atom's number is its place in the cell, and a bonded neighbour is any atom within about 1.3 times the sum of the covalent radii, which at a saddle can be a mere contact. Energies count from the surface before the step, with any arriving gas far away. An imaginary wavenumber is from DFT's curvature along a direction that the optimiser's model gave, so its size is roughly a lower limit. Stiff vibrations are the harmonic ones above 1300 cm⁻¹, of the atoms around the reacting bonds alone. A slab's gap and edges are those of the whole thin slab at its k-points, surface states and underside included, so they aren't the material's own. Those points omit Γ, so they can overstate even the slab's gap, and serve only to compare states. Where a molecule has no bound empty level, its LUMO is a state of its box. The dipole is the whole cell's, and is positive where its positive end is on top. Bader's charges are left out where their basins were doubtful, and on a slab with covalent bonds between like atoms, where their signs can mislead. Hirshfeld's are on another scale, and are usually several times smaller. ", "in_order": [{"state": "the surface before the step", "is": "a minimum", "lengths_Å": {"Si49–Ge52": 2.46}, "stiff_vibrations_per_cm": [2042, 3799], "bonded_neighbours_Å": {"Si49": "O73 1.66, Si42 2.36, Ge41 2.40, Ge52 2.46", "Ge52": "H78 1.54, Ge44 2.44, Ge45 2.45, Si49 2.46"}, "hirshfeld_charges_e": {"Si49": 0.17, "Ge52": 0.04}, "gap_eV": {"r²SCAN+rVV10": 1.49, "HSE06-D3(BJ)": 1.89}, "band_edges_from_the_vacuum_eV": {"r²SCAN+rVV10": {"highest_filled": -4.72, "lowest_empty": -3.24}, "HSE06-D3(BJ)": {"highest_filled": -4.99, "lowest_empty": -3.1}}, "dipole_e_Å": 0.22}, {"state": "the arriving gas", "is": "a molecule of H₂O", "lengths_Å": {"O85–H86": 0.96}, "stiff_vibrations_per_cm": [1629, 3778, 3882], "bonded_neighbours_Å": {"O85": "H86 0.96, H87 0.96", "H86": "O85 0.96"}, "hirshfeld_charges_e": {"O85": -0.31, "H86": 0.15}, "homo_lumo_gap_eV": {"r²SCAN+rVV10": 7.19, "HSE06-D3(BJ)": 7.95}}, {"state": "the adsorbed complex", "is": "a minimum off the path, the lowest that was found with the gas whole, which may lie at another site", "energy_eV": -0.67, "lengths_Å": {"O85–H86": 0.97, "O85–H80": 1.73, "H86–O82": 1.94}, "stiff_vibrations_per_cm": [1648, 2045, 3628, 3732, 3812], "bonded_neighbours_Å": {"H80": "O79 0.98", "O82": "H83 0.96, Si55 1.68", "O85": "H87 0.97, H86 0.97", "H86": "O85 0.97"}, "hirshfeld_charges_e": {"H80": 0.11, "O82": -0.27, "O85": -0.25, "H86": 0.12}, "gap_eV": {"r²SCAN+rVV10": 1.48, "HSE06-D3(BJ)": 1.88}, "dipole_e_Å": 0.08}, {"state": "the path's start", "is": "a minimum", "energy_eV": -0.3, "lengths_Å": {"Si49–O85": 3.35, "Ge52–H86": 3.72, "O85–H86": 0.97, "Si49–Ge52": 2.46}}, {"state": "the saddle", "is": "a saddle", "energy_eV": 0.68, "lengths_Å": {"Si49–O85": 1.88, "Ge52–H86": 2.35, "O85–H86": 0.99, "Si49–Ge52": 3.1}, "angles_deg": {"H86–O85–Si49": 108, "Ge52–Si49–O85": 71, "O85–H86–Ge52": 126, "Si49–Ge52–H86": 49}, "stiff_vibrations_per_cm": [1420, 1909, 3270, 3638, 3715], "bonded_neighbours_Å": {"Si49": "O73 1.68, O85 1.88, Si42 2.35, Ge41 2.40", "Ge52": "H78 1.57, Ge44 2.44, Ge45 2.44", "O85": "H87 0.97, H86 0.99, Si49 1.88", "H86": "O85 0.99"}, "hirshfeld_charges_e": {"Si49": 0.24, "Ge52": -0.05, "O85": -0.13, "H86": 0.15}, "gap_eV": {"r²SCAN+rVV10": 1.47, "HSE06-D3(BJ)": 1.87}, "dipole_e_Å": 0.44}, {"state": "the path's end", "is": "a minimum", "energy_eV": -1.05, "lengths_Å": {"Si49–O85": 1.65, "Ge52–H86": 1.53, "O85–H86": 2.57, "Si49–Ge52": 4.32}, "stiff_vibrations_per_cm": [2075, 2116, 3767, 3785], "bonded_neighbours_Å": {"Si49": "O73 1.65, O85 1.65, Si42 2.36, Ge41 2.39", "Ge52": "H86 1.53, H78 1.54, Ge44 2.43, Ge45 2.43", "O85": "H87 0.96, Si49 1.65", "H86": "Ge52 1.53"}, "hirshfeld_charges_e": {"Si49": 0.3, "Ge52": 0.11, "O85": -0.28, "H86": -0.06}, "gap_eV": {"r²SCAN+rVV10": 1.55, "HSE06-D3(BJ)": 1.95}, "dipole_e_Å": 0.2}]}, "structures": {"about": "Positions in Å of the reacting groups and the atoms that hold them, with the vacuum along +z. The minima and saddles are r²SCAN+rVV10's. The slab is periodic in its plane, so two bonded atoms may be printed a cell apart.", "the path's start": "Ge41 4.22 4.09 13.97; Si42 6.99 6.83 13.86; Ge44 6.83 1.44 13.93; Ge45 9.63 4.22 13.92; Si49 6.06 5.08 15.16; Ge52 7.76 3.31 15.22; O73 5.67 5.56 16.72; H78 8.14 2.83 16.62; O85 8.36 5.25 17.59; H86 9.23 5.66 17.69; H87 7.70 5.94 17.75", "the saddle": "Ge41 4.20 4.05 13.98; Si42 7.01 6.85 13.84; Ge44 6.87 1.45 13.96; Ge45 9.64 4.18 13.88; Si49 5.64 5.52 15.21; Ge52 7.81 3.31 15.23; O73 4.61 6.61 15.98; H78 8.50 2.63 16.47; O85 6.18 5.19 16.99; H86 7.05 4.73 16.95; H87 6.17 5.99 17.54", "the path's end": "Ge41 4.17 4.13 13.99; Si42 6.95 6.89 13.87; Ge44 6.86 1.40 13.97; Ge45 9.67 4.22 13.87; Si49 5.55 5.61 15.27; Ge52 8.59 2.53 15.25; O73 4.70 6.58 16.29; H78 9.68 1.45 15.33; O85 6.38 4.57 16.24; H86 8.29 2.91 16.70; H87 6.94 4.97 16.92"}, "run_times": ["search for the step's paths with the learned potential PET-MAD and D3(BJ) (87 atoms): 1,990 s on 16 vCPUs (Intel Xeon).", "starts for a second search with the learned potential PET-MAD and D3(BJ) (87 atoms): 183 s on 8 vCPUs (Intel Xeon).", "searches for saddles and their ends with a learned potential, and not DFT (87 atoms): 79 s on one shared H100.", "search for the lowest product with the learned potential PET-MAD and D3(BJ) (87 atoms): 465 s on 16 vCPUs (AMD EPYC).", "first guesses at the step's saddles with the learned potential PET-MAD and D3(BJ) (87 atoms): 155 s on 16 vCPUs (Intel Xeon).", "relaxations with a learned potential, and not DFT (87 atoms): 36 s on one shared H100.", "checks of the proposed structures with the learned potential PET-MAD and D3(BJ) (87 atoms): 13 s on 8 vCPUs (Intel Xeon).", "single points of a molecule or a capped cluster in HSE06-D3(BJ), ωB97M-V, r²SCAN+rVV10, in a triple-zeta basis, in PySCF, 4 runs (24 to 27 atoms): 296 to 379 s each on 16 vCPUs (Intel Xeon).", "single points of a molecule or a capped cluster in HSE06-D3(BJ), ωB97M-V, r²SCAN+rVV10, in a triple-zeta basis, in PySCF (3 atoms): 12 s on 8 vCPUs (AMD EPYC)."]}